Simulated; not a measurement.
{"formula": "Ag2Mg(SeO3)2", "space_group": "C2/m", "property": "orbital make-up of the electronic states", "method": {"name": "r²SCAN, with Löwdin's projections of the states", "program": "our DFT code", "known_error": "In our tests on 61 crystals, our DFT code and VASP agreed within 0.05 eV on a centre and 1 point on a share nine times in ten, but another choice of orbitals often changes a share by 10 to 60% of itself, and typically moves a centre by 0.1 eV, or by 0.3 for an early metal's d and 0.7 for a metal's p."}, "notes": ["Our DFT code projects the states on free atoms' orbitals, made orthogonal by Löwdin's method, and our own script averages over energy, so counts and shares are approximate.", "A shell's centre is the mean energy of the middle 80% of its filled states, over all its element's atoms, and its marks are the means around their 10% and 90% points. Its count includes its share of the bonds, so a formally empty shell has one too.", "What a shell has below the lowest energy that is counted, as in the 2s bands of N, O and F, is left out, so its count can be short.", "Energies are from the valence-band top, and states are counted down to −12 eV. A shell may have gaps between its marks, so its centre is a mean and needn't be a level. Weight in a distant band can pull a mark far out, and the centre too.", "The shares of the highest filled and the lowest empty state are means over any states that are degenerate with them. Those within 0.3 eV can differ, since a flatter band nearby can outweigh that state.", "These states are calculated without spin–orbit coupling, which would split Se 4p.", "The remaining notes are on the crystal's structure and ground state.", "r²SCAN puts Cu's and Ag's filled d levels too high, so such a compound's gap is typically 0.8 to 1.5 eV too narrow, and can close."], "caution": "Some of these results are doubtful; see the notes after them.", "structure": {"cell": {"a": 8.417, "b": 5.568, "c": 6.634, "beta": 112.99}, "sites": [["Ag", "4i", 0.1791, 0, 0.6004], ["Mg", "2a", 0, 0, 0], ["Se", "4i", 0.4137, 0, 0.248], ["O", "4i", 0.2497, 0, 0.0043], ["O", "8j", 0.0478, 0.2628, 0.2495]], "relaxed_in": "r²SCAN", "starting_structure": "a calculated one from the Alexandria database"}, "values": {"filled_shells": {"Ag 4d": {"electrons_per_atom": 9.9, "centre_eV": -1.98, "lower_mark_eV": -3.4, "upper_mark_eV": -0.8}, "Se 4p": {"electrons_per_atom": 2.2, "centre_eV": -5.41, "lower_mark_eV": -7.0, "upper_mark_eV": -1.5}, "O 2p": {"electrons_per_atom": 5.0, "centre_eV": -3.23, "lower_mark_eV": -6.6, "upper_mark_eV": -0.8}}, "shares_within_0.3_eV_of_the_valence_band_top_percent": {"O 2p": 58, "Ag 4d": 20, "Se 4p": 10, "the rest": 11}, "shares_within_0.3_eV_of_the_conduction_band_bottom_percent": {"O 2p": 19, "Se 4p": 17, "Ag 4d": 1, "the rest": 63}, "shares_of_the_highest_filled_state_percent": {"O 2p": 54, "Ag 4d": 25, "Se 4p": 10, "the rest": 11}, "shares_of_the_lowest_empty_state_percent": {"Se 4p": 19, "O 2p": 9, "Ag 4d": 1, "the rest": 71}}, "ground_state": {"method": "r²SCAN", "program": "our DFT code", "energy_above_hull_meV_per_atom": 78, "magnetic_order": "none"}, "notes_on_the_results": {"notes": ["The rest of the states lies in shells that aren't named, such as most elements' outer s, or in no orbital, as between the atoms. At the conduction-band bottom it is so large that the named shells are a poor description. Most metals' empty p shells aren't projected on, so their neighbours' counts and shares take in part of that weight."]}, "run_times": {"this_property": ["Our DFT code, r²SCAN single point with density of states (11 atoms, 144 k-points, 1,296-point k-mesh for the density of states): 14 s on 16 vCPUs (AMD EPYC)."]}}